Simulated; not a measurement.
{"material": "amorphous Al₀.₆Mg₀.₄O₁.₃ on SiGe", "family": "amorphous insulators on silicon, germanium and other cubic channels", "design": {"channel": "SiGe", "host": "Al", "guest": "Mg", "share": 0.4, "nitrogen": 0}, "what": "one cell of amorphous Al₀.₆Mg₀.₄O₁.₃", "formula": "Al34Mg23O74", "method": "Quenched from the melt with the learned potential PET-MAD, which also gave the vibrations, and relaxed with its cell in r²SCAN (our DFT code). The gap with vibrations is from one snapshot, so its difference from the gap at rest is noisy. A gap is at Γ. It passes over one filled level for every 20 anions, and up to as many empty ones that are spread over fewer than ten atoms. The optical permittivity is from r²SCAN in VASP.", "check_against_measurements": {"summary": "This method failed its check, against internal photoemission from one group on 12 channels and photoemission from seven groups on silicon. Between channels, a change in the insulator's conduction edge over the channel's valence edge was 0.68 eV off (root mean square), where 0.5 was allowed and predicting no change gives 0.70. A change of insulator was 0.69 eV off for electrons, against 0.64, and 0.87 for holes, against 0.92. Without silica, both were about twice as far off as predicting no change. Against internal photoemission, the conduction edges of insulators other than silica lay 0.5 eV too low on silicon, on average, and 0.5 eV too high on germanium. Barriers for holes were 0.7 eV too high on average, and Al₂O₃'s and HfO₂'s on silicon 0.9 to 2.3 eV too high. Nine of the alloy channels weren't compared, SiGe among them. The channel's gap, which the barrier for electrons subtracts, is unchecked, as are the density, the permittivity and the bonds.", "properties": {}}, "caveats": ["By our own rule, a cell is partly crystallised if its cations' strongest Bragg peak is over half a perfect crystal's. Glassy ones have 0.15 to 0.4 of it, and some lie between.", "The hybrid's gaps of these glasses can miss those of real films by about 2 eV either way. Silica's is 9.9 eV against a measured 8.9 (Afanas'ev and Stesmans, 2000)."], "quench_ps": 13.8, "partly_crystallised": false, "density_g_cm3": 2.78, "optical_permittivity_zz": 2.645, "gap_ev": {"r2scan": 3.975, "hse06": 5.029, "dielectric_dependent_pbe0": 7.022, "dielectric_dependent_pbe0_with_vibrations": 6.834}, "cations": {"Al": {"anions_around": 4.206, "median_bond_angstrom": 1.775}, "Mg": {"anions_around": 4.522, "median_bond_angstrom": 2.024}}, "largest_force_left_ev_angstrom": 0.042, "structure_from_learned_potential": {"lattice_angstrom": [[11.671, 0.0, 0.0], [0.0, 11.671, 0.0], [0.0, 0.0, 11.671]], "sites_fractional": [["O", 0.7376, 0.4533, 0.3679], ["O", 0.386, 0.6973, 0.6347], ["O", 0.0153, 0.3961, 0.9908], ["Al", 0.3622, 0.1382, 0.3773], ["Al", 0.6455, 0.8552, 0.8846], ["Mg", 0.6294, 0.7685, 0.6654], ["O", 0.9846, 0.9339, 0.054], ["O", 0.9022, 0.0005, 0.5272], ["Al", 0.007, 0.163, 0.7552], ["O", 0.6555, 0.0671, 0.5932], ["Al", 0.927, 0.159, 0.2432], ["Mg", 0.3779, 0.8483, 0.7568], ["O", 0.2996, 0.0021, 0.8106], ["Al", 0.2272, 0.7336, 0.6062], ["Mg", 0.0158, 0.8014, 0.9261], ["O", 0.9869, 0.5184, 0.3741], ["Mg", 0.952, 0.8323, 0.5684], ["Mg", 0.8515, 0.5466, 0.4712], ["O", 0.7813, 0.8683, 0.6535], ["Al", 0.5129, 0.2107, 0.934], ["Al", 0.5433, 0.6402, 0.3375], ["Al", 0.0128, 0.3694, 0.362], ["O", 0.4392, 0.5446, 0.7865], ["Mg", 0.1116, 0.1657, 0.4954], ["O", 0.3395, 0.1057, 0.2309], ["O", 0.9946, 0.6087, 0.0989], ["Al", 0.0503, 0.6119, 0.6944], ["O", 0.6112, 0.1446, 0.8379], ["O", 0.2381, 0.8787, 0.6497], ["O", 0.8645, 0.1014, 0.7459], ["O", 0.9542, 0.5198, 0.626], ["O", 0.7378, 0.4031, 0.1286], ["O", 0.2392, 0.5042, 0.9197], ["O", 0.0564, 0.0921, 0.8763], ["O", 0.7675, 0.966, 0.8781], ["Mg", 0.2958, 0.7333, 0.276], ["O", 0.3374, 0.737, 0.8765], ["Al", 0.7242, 0.2609, 0.0774], ["Mg", 0.0439, 0.692, 0.4118], ["Al", 0.9657, 0.9941, 0.3912], ["O", 0.8752, 0.7161, 0.4592], ["O", 0.0736, 0.7143, 0.5829], ["Al", 0.4602, 0.5445, 0.0989], ["Al", 0.8601, 0.9477, 0.7586], ["O", 0.0938, 0.3734, 0.2319], ["O", 0.9976, 0.6365, 0.8335], ["O", 0.7237, 0.9028, 0.4061], ["O", 0.7111, 0.1617, 0.3908], ["O", 0.6403, 0.8777, 0.0296], ["Al", 0.9564, 0.3713, 0.6094], ["O", 0.7647, 0.4956, 0.883], ["Mg", 0.1358, 0.9688, 0.7588], ["O", 0.5995, 0.9929, 0.2365], ["O", 0.1545, 0.7681, 0.02], ["Al", 0.4256, 0.7412, 0.4901], ["Mg", 0.5449, 0.0546, 0.7176], ["O", 0.6765, 0.719, 0.8232], ["O", 0.411, 0.4147, 0.6105], ["Mg", 0.207, 0.9157, 0.4268], ["O", 0.9713, 0.3086, 0.745], ["O", 0.8675, 0.7868, 0.2175], ["Al", 0.7569, 0.1248, 0.8556], ["O", 0.4743, 0.5829, 0.4636], ["O", 0.5618, 0.5342, 0.9791], ["Al", 0.3076, 0.3784, 0.9711], ["O", 0.4593, 0.7649, 0.3332], ["O", 0.3693, 0.2878, 0.356], ["O", 0.4863, 0.0739, 0.4306], ["Al", 0.7603, 0.3093, 0.4126], ["Al", 0.2759, 0.9902, 0.1656], ["O", 0.5397, 0.8277, 0.533], ["O", 0.221, 0.8894, 0.2548], ["Al", 0.4506, 0.3178, 0.7232], ["Mg", 0.6682, 0.4028, 0.6218], ["O", 0.8028, 0.2349, 0.9463], ["Mg", 0.3376, 0.2797, 0.1866], ["O", 0.8165, 0.3597, 0.5508], ["Mg", 0.8914, 0.3661, 0.887], ["Mg", 0.2924, 0.0836, 0.644], ["O", 0.2758, 0.759, 0.4583], ["Al", 0.3208, 0.0222, 0.9539], ["Al", 0.703, 0.502, 0.0196], ["Al", 0.7898, 0.7752, 0.3494], ["O", 0.87, 0.015, 0.2772], ["O", 0.3846, 0.4177, 0.0953], ["O", 0.5812, 0.2635, 0.0503], ["O", 0.3983, 0.3011, 0.871], ["Mg", 0.0764, 0.5509, 0.9629], ["O", 0.7787, 0.1587, 0.1691], ["O", 0.0418, 0.1174, 0.3515], ["O", 0.9919, 0.8791, 0.7669], ["Al", 0.0825, 0.3107, 0.0921], ["Al", 0.5895, 0.5232, 0.819], ["O", 0.2233, 0.282, 0.0501], ["Al", 0.7555, 0.9694, 0.5394], ["Mg", 0.8128, 0.9026, 0.0602], ["O", 0.7433, 0.6073, 0.1191], ["O", 0.2011, 0.0422, 0.0455], ["O", 0.5892, 0.3732, 0.7652], ["Mg", 0.0696, 0.5415, 0.2268], ["O", 0.8909, 0.2857, 0.3268], ["Mg", 0.079, 0.8058, 0.1722], ["O", 0.2027, 0.6119, 0.7105], ["O", 0.6892, 0.664, 0.3301], ["O", 0.4344, 0.1759, 0.6659], ["O", 0.5411, 0.8962, 0.7788], ["O", 0.0459, 0.8718, 0.4165], ["O", 0.1158, 0.1146, 0.6592], ["O", 0.8591, 0.7585, 0.9786], ["O", 0.6153, 0.5691, 0.6591], ["Al", 0.3052, 0.5995, 0.8226], ["Al", 0.7228, 0.0621, 0.2753], ["Al", 0.4609, 0.5585, 0.6307], ["O", 0.0521, 0.3217, 0.5022], ["Al", 0.7029, 0.5185, 0.2393], ["O", 0.4433, 0.0922, 0.9925], ["O", 0.6002, 0.3104, 0.4958], ["Mg", 0.5511, 0.9159, 0.3812], ["O", 0.3618, 0.9041, 0.0597], ["O", 0.0112, 0.1766, 0.1153], ["O", 0.3686, 0.6655, 0.1183], ["O", 0.2574, 0.0784, 0.4719], ["O", 0.139, 0.6789, 0.2745], ["Al", 0.0531, 0.0623, 0.0218], ["Al", 0.5933, 0.1582, 0.4904], ["O", 0.545, 0.5353, 0.2281], ["Mg", 0.8268, 0.6527, 0.8529], ["Al", 0.8692, 0.6834, 0.1079], ["Mg", 0.4542, 0.3909, 0.4507], ["Al", 0.3041, 0.7621, 0.0203], ["Mg", 0.5259, 0.9753, 0.0918]]}, "structure_after_r2scan": {"lattice_angstrom": [[11.723, 0.202, -0.013], [0.202, 11.555, -0.111], [-0.013, -0.111, 11.735]], "sites_fractional": [["O", 0.7375, 0.453, 0.3659], ["O", 0.3894, 0.7005, 0.6362], ["O", 0.0136, 0.3959, 0.9925], ["Al", 0.3608, 0.1383, 0.3785], ["Al", 0.6401, 0.8626, 0.8784], ["Mg", 0.6327, 0.7705, 0.6631], ["O", 0.969, 0.9436, 0.0364], ["O", 0.9029, 0.003, 0.5248], ["Al", 0.0015, 0.1627, 0.7511], ["O", 0.6561, 0.0734, 0.5909], ["Al", 0.927, 0.1537, 0.2403], ["Mg", 0.3753, 0.849, 0.7597], ["O", 0.2939, 0.0038, 0.8154], ["Al", 0.2297, 0.734, 0.6063], ["Mg", 0.0141, 0.8038, 0.9301], ["O", 0.9839, 0.5164, 0.3716], ["Mg", 0.9562, 0.8337, 0.5692], ["Mg", 0.8507, 0.5471, 0.4715], ["O", 0.7832, 0.8715, 0.65], ["Al", 0.5085, 0.2084, 0.9368], ["Al", 0.5486, 0.6399, 0.3399], ["Al", 0.012, 0.3654, 0.3604], ["O", 0.4404, 0.5454, 0.7897], ["Mg", 0.1095, 0.1614, 0.4937], ["O", 0.3348, 0.1005, 0.2337], ["O", 0.0059, 0.6148, 0.1019], ["Al", 0.0547, 0.6128, 0.6946], ["O", 0.605, 0.1421, 0.8373], ["O", 0.2372, 0.8806, 0.651], ["O", 0.8609, 0.1022, 0.7452], ["O", 0.9575, 0.523, 0.6261], ["O", 0.7364, 0.4017, 0.1249], ["O", 0.2392, 0.5062, 0.9213], ["O", 0.0561, 0.0992, 0.8728], ["O", 0.7634, 0.968, 0.8725], ["Mg", 0.2998, 0.7272, 0.2793], ["O", 0.3345, 0.7395, 0.879], ["Al", 0.7227, 0.2575, 0.0769], ["Mg", 0.044, 0.6856, 0.4139], ["Al", 0.9668, 0.9903, 0.39], ["O", 0.8758, 0.7162, 0.4666], ["O", 0.0783, 0.7118, 0.5825], ["Al", 0.4623, 0.5433, 0.0998], ["Al", 0.8594, 0.9473, 0.7572], ["O", 0.0957, 0.3666, 0.2333], ["O", 0.0001, 0.6358, 0.8339], ["O", 0.7262, 0.9054, 0.4057], ["O", 0.7128, 0.1626, 0.3876], ["O", 0.6347, 0.8876, 0.0223], ["Al", 0.9565, 0.3735, 0.6089], ["O", 0.7636, 0.4968, 0.882], ["Mg", 0.1341, 0.9691, 0.7601], ["O", 0.6019, 0.9912, 0.2365], ["O", 0.1538, 0.7743, 0.0248], ["Al", 0.4287, 0.743, 0.4922], ["Mg", 0.5423, 0.0565, 0.7104], ["O", 0.6839, 0.7281, 0.8186], ["O", 0.4108, 0.4176, 0.6119], ["Mg", 0.2068, 0.9142, 0.4248], ["O", 0.9658, 0.3101, 0.743], ["O", 0.8848, 0.7757, 0.232], ["Al", 0.7514, 0.1278, 0.8518], ["O", 0.4795, 0.5826, 0.464], ["O", 0.5638, 0.5343, 0.9802], ["Al", 0.3079, 0.3796, 0.9743], ["O", 0.4604, 0.7652, 0.3353], ["O", 0.3682, 0.2887, 0.3557], ["O", 0.4886, 0.0768, 0.4292], ["Al", 0.7624, 0.3093, 0.4106], ["Al", 0.2673, 0.9871, 0.1676], ["O", 0.5427, 0.8278, 0.5317], ["O", 0.2189, 0.883, 0.2543], ["Al", 0.45, 0.3189, 0.7238], ["Mg", 0.6689, 0.4016, 0.6215], ["O", 0.7988, 0.2356, 0.9443], ["Mg", 0.3381, 0.2772, 0.1867], ["O", 0.818, 0.3628, 0.5482], ["Mg", 0.8907, 0.3637, 0.8889], ["Mg", 0.2878, 0.0826, 0.6467], ["O", 0.2797, 0.7589, 0.4606], ["Al", 0.3132, 0.0267, 0.9582], ["Al", 0.7061, 0.5058, 0.0197], ["Al", 0.7946, 0.7734, 0.3537], ["O", 0.8724, 0.0113, 0.2767], ["O", 0.3864, 0.4174, 0.0972], ["O", 0.5801, 0.2532, 0.0542], ["O", 0.4005, 0.3058, 0.8719], ["Mg", 0.076, 0.5482, 0.9624], ["O", 0.779, 0.1531, 0.1662], ["O", 0.044, 0.1098, 0.3487], ["O", 0.9925, 0.8782, 0.7659], ["Al", 0.0827, 0.308, 0.0919], ["Al", 0.5897, 0.5167, 0.8208], ["O", 0.2247, 0.2835, 0.0496], ["Al", 0.7584, 0.973, 0.5383], ["Mg", 0.8046, 0.913, 0.0399], ["O", 0.7526, 0.6066, 0.1213], ["O", 0.1918, 0.0412, 0.0487], ["O", 0.5904, 0.3686, 0.7627], ["Mg", 0.0726, 0.5354, 0.2284], ["O", 0.892, 0.2827, 0.325], ["Mg", 0.0821, 0.7859, 0.1802], ["O", 0.2071, 0.6133, 0.7117], ["O", 0.693, 0.666, 0.3304], ["O", 0.426, 0.1767, 0.6679], ["O", 0.5362, 0.8992, 0.7729], ["O", 0.0487, 0.8668, 0.4184], ["O", 0.1106, 0.1122, 0.656], ["O", 0.8594, 0.7568, 0.9834], ["O", 0.615, 0.5675, 0.6647], ["Al", 0.3049, 0.6001, 0.8263], ["Al", 0.725, 0.0583, 0.2733], ["Al", 0.4626, 0.5598, 0.6349], ["O", 0.0512, 0.3206, 0.5004], ["Al", 0.7075, 0.5181, 0.2377], ["O", 0.4327, 0.0982, 0.9963], ["O", 0.5999, 0.3137, 0.4949], ["Mg", 0.5539, 0.915, 0.3804], ["O", 0.3592, 0.9067, 0.061], ["O", 0.0077, 0.1788, 0.1139], ["O", 0.3684, 0.6664, 0.1182], ["O", 0.2593, 0.077, 0.4723], ["O", 0.1483, 0.6656, 0.2835], ["Al", 0.046, 0.0648, 0.0155], ["Al", 0.5954, 0.1613, 0.4847], ["O", 0.5506, 0.5385, 0.2254], ["Mg", 0.8287, 0.6533, 0.8532], ["Al", 0.8744, 0.6853, 0.112], ["Mg", 0.4512, 0.3934, 0.4516], ["Al", 0.3026, 0.7654, 0.0228], ["Mg", 0.5197, 0.982, 0.096]]}, "run_times": ["r²SCAN and HSE06 on the channel's crystal in our DFT code (8 atoms): 40 s on 16 vCPUs (AMD EPYC).", "melt, quench and vibrations of the glass with PET-MAD, 6 runs (131 atoms): 1,795 to 3,274 s each on 4 vCPUs (AMD EPYC, Intel Xeon).", "r²SCAN relaxation of the glass in our DFT code, 6 runs (131 atoms): 74 to 202 s each on 16 vCPUs (AMD EPYC, Intel Xeon).", "levels of the glass in our DFT code, once with HSE06 and twice with dielectric-dependent PBE0, 6 runs (131 atoms): 227 to 406 s each on 16 vCPUs (AMD EPYC).", "melt and quench of the insulator on the channel with PET-MAD, 10 runs (249 atoms): 573 to 1,415 s each on 16 vCPUs (AMD EPYC, Intel Xeon).", "r²SCAN relaxation of the stack in our DFT code, 10 runs (249 atoms): 131 to 467 s each on 16 vCPUs (AMD EPYC, Intel Xeon)."]}